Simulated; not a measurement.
{"formula": "OsBr2Cl6", "space_group": "P2_1/c", "property": "refractive index and optical absorption", "method": {"name": "r²SCAN+rVV10 by independent particles, moved to HSE06's gap, without excitons, local fields, phonons or spin–orbit coupling", "program": "dft", "known_error": "We have no test on magnets, and in our tests on 54 other crystals with direct gaps over 1.2 eV, it missed the refractive index measured below the gap by 3% on average."}, "notes": ["Spin–orbit coupling, which is left out, may change the gap and this spectrum.", "The onsets share the error of HSE06's gap. In our one test on a magnet of a 4d or 5d metal HSE06's gap was about 2 eV wider than the measured one, and in 44 magnetic insulators of 3d metals it missed by 0.7 eV on average.", "The remaining notes are on the crystal's structure and ground state.", "Without a U, the gap in r²SCAN+rVV10 of a compound with moments on an open d shell can be several times too narrow.", "With spin–orbit coupling a gap in r²SCAN+rVV10 is usually too narrow, so it needn't be nearer the real one than the gap without.", "The magnetic orders were compared without spin–orbit coupling, which is strong on Os, and can change which is lowest.", "r²SCAN+rVV10 can choose the wrong magnetic order, or give one to a crystal that really has none."], "caution": "Some of these results are doubtful; see the notes after them.", "structure": {"cell": {"a": 8.017, "b": 8.474, "c": 10.085, "beta": 133.41}, "sites": [["Os", "2a", 0, 0, 0], ["Br", "4e", 0.187, 0.0807, 0.4652], ["Cl", "4e", 0.2037, 0.6073, 0.7904], ["Cl", "4e", 0.166, 0.2444, 0.142], ["Cl", "4e", 0.3019, 0.5513, 0.5284]], "relaxed_in": "r²SCAN+rVV10", "starting_structure": "a calculated one from the Alexandria database"}, "values": {"refractive_index_at_long_wavelengths": 2.38, "electronic_permittivity": 5.67, "refractive_index_at_589_nm": 2.5, "refractive_index_at_589_nm_by_polarisation": {"along b": 2.41, "nearly perpendicular to the bc plane": 2.34, "at 8° from c": 2.76}, "birefringence_at_long_wavelengths": 0.645, "birefringence_at_589_nm": 0.421, "abbe_number": null, "onset_of_direct_absorption_at_1_per_μm_eV": 1.78, "onset_above_band_gap_eV": 0.23, "onset_of_direct_absorption_at_10_per_μm_eV": 2.06, "direct_absorption_at_589_nm_per_μm": 12, "efficiency_of_an_ideal_solar_cell_0.5_μm_thick_by_direct_absorption_percent": 25.1}, "ground_state": {"method": "r²SCAN+rVV10", "program": "dft", "energy_above_hull_meV_per_atom": 52, "magnetic_order": "antiferromagnetic"}, "notes_on_the_results": {"notes": ["Every transition is moved up by 0.87 eV, which makes the least direct gap 1.55 eV, as in HSE06. That is also its band gap.", "The transition across r²SCAN+rVV10's least direct gap is forbidden or nearly so: its Kane energy 2|p|²/m is under 0.01 eV. The first transition at that point whose mean Kane energy is 1 eV or more lies 1.01 eV higher.", "Some polarisation reaches 1 per μm at 1.63 eV, and at 1.94 eV all of them do, a spread of 0.31 eV. The first polarisation lies along b and the last perpendicular to the bc plane, 90° apart.", "Up to 9 eV, the mean ε₂, smoothed by 0.1 eV, has 5 peaks, of which the lowest in energy and the most prominent are 2.0 at 2.0 eV, 7.7 at 3.0 eV, 4.4 at 4.4 eV and 4.9 at 5.1 eV.", "Light of 589 nm lies above the direct gap, so the index there is the real part of a complex one, which we haven't tested and which can change fast with the wavelength. The mean index rises by 0.3870 from 656 to 486 nm, for an Abbe number of 3.8, which doesn't count, since the crystal absorbs at or near those wavelengths.", "Sunlight (AM1.5G) offers 27.3 mA/cm² above the band gap of 1.55 eV, of which a film 500 nm thick on a mirror, with no reflection at its front, absorbs 21.9. With only the radiative loss of a perfect absorber with that gap, a film's efficiency would be 25.1%. That is as uncertain as the absorption near the edge.", "The shift exceeds the gap that it corrects, so the strength of the absorption near the edge is uncertain. Where that absorption is strong, the index is uncertain too, even at long wavelengths. In a magnet one shift for all transitions is crude, and those within an ion's own shell, which colour many such crystals, are missing. Local fields would lower the index and the absorption most for light polarised perpendicular to its layers. In our tests on four layered semiconductors, that index less the one within the layers was 0.2 to 0.6 too high, so a large birefringence may be half the real one, and a small one many times too small or of the wrong sign. If p, d or f levels of Os form a band edge, spin–orbit coupling mixes them, which can brighten a weak or forbidden transition, though not one that parity forbids, and can shrink the spread between polarisations.", "The remaining notes are on the crystal's structure and ground state.", "The crystal's relaxation moved far from the starting structure.", "Started from a learned potential's guess instead, DFT relaxes the crystal into another form, with space group P2_1/c and 26.76 Å³ per atom, which is 11 meV per atom lower, and which the energy above the hull doesn't count.", "The ground state's band edges weren't searched for again with spin–orbit coupling, so its gap with that may be too wide."]}, "run_times": {"this_property": ["HSE06 single point with band energies (36 atoms, 8 k-points, bands at 5 k-points, spin-polarised): 1.7 min on 32 vCPUs (Intel Xeon).", "r²SCAN+rVV10 single point with independent-particle optics (36 atoms, 48 k-points, 24-point k-mesh for the optics, 340 bands, k·p interpolation between the k-points, spin-polarised): 8.2 min on 16 vCPUs (Intel Xeon).", "r²SCAN+rVV10 single point with independent-particle optics (36 atoms, 48 k-points, 1 k-point for the optics, 75 empty bands, spin-polarised): 2.2 min on 16 vCPUs (Intel Xeon).", "Together these used 3.7 vCPU-hours."]}}